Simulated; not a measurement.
{"formula": "TiB2", "space_group": "P6/mmm", "property": "relaxed structure and ground state", "method": {"name": "rev-vdW-DF2", "program": "VASP 6.6.1", "in_general": "The crystal is relaxed with density functional theory in VASP, a plane-wave PAW code, using rev-vdW-DF2, a nonlocal van der Waals functional, with spin. DFT starts from a learned potential's guess (PET-MAD or PET-OMat) where that lies near the starting structure, and from the starting structure too where the guess goes far. A few collinear magnetic orders are tried wherever a moment survives, and the relaxation keeps the starting symmetry unless such an order lowers it. All this is at 0 K, for perfectly ordered crystals, without zero-point energy, spin–orbit coupling or a Hubbard U. VASP gives the energies, forces and stresses, and our own optimiser moves the atoms and the cell, with the stress corrected for the finite cutoff."}, "structure": {"cell": {"a": 3.025, "c": 3.215}, "sites": [["Ti", "1a", 0, 0, 0], ["B", "2d", "1/3", "2/3", 0.5]], "relaxed_in": "rev-vdW-DF2", "starting_structure": "a measured one from the Crystallography Open Database", "before_relaxation": {"space_group": "P6/mmm", "cell": {"a": 3.029, "c": 3.228}, "sites": [["Ti", "1a", 0, 0, 0], ["B", "2d", "1/3", "2/3", 0.5]]}}, "values": {"volume_Å3_per_atom": 8.49, "density_g_per_cm3": 4.53, "formation_energy_eV_per_atom": -1.088, "band_gap_eV": 0.0, "magnetic_order": "none"}, "measured": ["Measured at an unlisted temperature: a = 3.029 Å and c = 3.228 Å (Möhr et al., Zeitschrift für anorganische und allgemeine Chemie, 1996; COD 2002799). The relaxed volume is 0.7% smaller."], "notes_on_the_results": {"notes": ["Relaxed TiB₂: space group P6/mmm, 3 atoms in the primitive cell, 8.49 Å³ per atom, 4.53 g/cm³", "Neighbours: Ti has 12 B at 2.37 Å and 8 Ti (6 at 3.02 and 2 at 3.21 Å). B has 3 B at 1.75 Å and 6 Ti at 2.37 Å.", "Formation energy: −1.088 eV per atom, from ω-Ti (space group P6/mmm; rev-vdW-DF2 puts this form 11 meV per atom lower than hcp Ti) and α-rhombohedral B (space group R-3m).", "Magnetism: no moments. No lower state came from starting with parallel spins.", "Band gap (rev-vdW-DF2): none, so it is a metal. Its electrons could fill whole bands, but these overlap the next by at least 0.73 eV. The density of states at the Fermi level, averaged over about 0.1 eV, is 0.13 per eV per atom."]}, "run_times": {"this_calculation": ["VASP, rev-vdW-DF2 single point, 3 runs (3 atoms, light settings): from 12 s (1,210 k-points) to 23 s (1,210 k-points, spin-polarised) on 16 vCPUs, summing to 57 s.", "The learned potential PET-OMat, finite-difference Hessian to precondition DFT's relaxation, 2 runs (3 atoms): 12 to 13 s each on 4 vCPUs (Intel Xeon).", "VASP, rev-vdW-DF2 relaxation, 2 runs (3 atoms, 3 steps): 40 s (900 k-points) and 71 s (5,100 k-points) on 16 vCPUs.", "VASP, rev-vdW-DF2 single point with band energies (3 atoms, 2,028 k-points, bands at 317 k-points): 26 s on 16 vCPUs (AMD EPYC).", "Together these used 53 vCPU-minutes."]}}